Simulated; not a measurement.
{"formula": "C8H6BrN3O2", "space_group": "P-1", "property": "band gap", "method": {"name": "HSE06, without phonons or spin–orbit coupling, but for the values that name the coupling", "program": "dft", "known_error": ""}, "notes": ["Coordinates of k are in the reciprocal axes of the conventional cell."], "structure": {"cell": {"a": 4.651, "b": 9.473, "c": 9.655, "alpha": 82.43, "beta": 87.23, "gamma": 91.98}, "sites": [["C", "2i", 0.0151, 0.2541, 0.4889], ["C", "2i", 0.066, 0.5749, 0.7546], ["C", "2i", 0.0981, 0.0258, 0.8372], ["C", "2i", 0.1367, 0.3211, 0.2498], ["C", "2i", 0.165, 0.0842, 0.6884], ["C", "2i", 0.1897, 0.6402, 0.5252], ["C", "2i", 0.1852, 0.2313, 0.3732], ["C", "2i", 0.2299, 0.739, 0.2996], ["H", "2i", 0.1287, 1.0075, 0.145], ["H", "2i", 0.0975, 0.5048, 0.8503], ["H", "2i", 0.1367, 0.1088, 0.9032], ["H", "2i", 0.2359, 0.937, 0.8645], ["H", "2i", 0.3447, 0.1503, 0.3774], ["H", "2i", 0.4941, 0.5704, 0.3747], ["O", "2i", 0.3087, 0.7632, 0.1769], ["O", "2i", 0.3585, 0.0452, 0.6154], ["N", "2i", 0.0081, 0.807, 0.3708], ["N", "2i", 0.2322, 0.5552, 0.6414], ["N", "2i", 0.3339, 0.6392, 0.3984], ["Br", "2i", 0.3545, 0.3031, 0.0826]], "relaxed_in": "r²SCAN+rVV10", "starting_structure": "a measured one from the Crystallography Open Database"}, "values": {"band_gap_eV": 3.75, "gap_type": "indirect", "valence_top_at": "zone-boundary point k = (0.5, 0, 0)", "conduction_bottom_at": "zone-boundary point k = (0, 0.5, 0.5)", "least_direct_gap_eV": 3.94, "least_direct_gap_at": "zone-boundary point k = (0.5, −0.5, 0)", "band_gap_with_spin_orbit_eV": 3.75}, "ground_state": {"method": "r²SCAN+rVV10", "program": "dft", "energy_above_hull_meV_per_atom": 235, "band_gap_eV": 2.97, "magnetic_order": "none"}, "notes_on_the_results": {"notes": ["Spin–orbit coupling doesn't change the gap in r²SCAN on this structure, and so is taken not to change HSE06's.", "The remaining notes are on the crystal's structure and ground state.", "Its volume ends 7% smaller than in the measured structure from which it began. The calculation leaves out thermal and zero-point expansion."]}, "run_times": {"this_property": ["HSE06 single point (40 atoms, 32 k-points): 27 s on 32 vCPUs (Intel Xeon).", "r²SCAN single point, 2 runs (40 atoms): 10 s (24 k-points) and 27 s (90 k-points) on 16 vCPUs (Intel Xeon).", "r²SCAN single point with band energies, 3 runs (40 atoms, 24 k-points): from 12 s (bands at 15 k-points) to 19 s (bands at 102 k-points) on 16 vCPUs (Intel Xeon), summing to 49 s.", "r²SCAN+SOC single point with band energies (40 atoms, 24 k-points, with a search for the band edges over many further k-points): 44 s on 16 vCPUs (Intel Xeon).", "Together these used 49 vCPU-minutes.", "Of these, the runs added for a study of the band edges with spin–orbit coupling (methods run: r²SCAN, r²SCAN+SOC) used 35 vCPU-minutes.", "A calculation may also rest on runs that weren't added for it."]}}